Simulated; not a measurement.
{"formula": "Li2MgPt2Si2", "space_group": "R-3m", "property": "plasma frequency and Fermi velocity", "method": {"name": "r²SCAN", "program": "The DFT code and BoltzTraP2 26.3.1", "known_error": "In our tests on 28 metals, its plasma frequencies missed the measured ones by 13% in the median and were mostly too high, most of all in the magnets Fe and FeSn, at 1.7 and 2.6 times the measured."}, "notes": ["BoltzTraP2 interpolated the bands from 213 irreducible k-points. The sums over the Fermi surface are at 300 K, without spin–orbit coupling. The plasma frequency is Drude's, unscreened. All electrons are taken to have one mean free path λ, which isn't calculated. Correlations that make electrons heavier are left out."], "structure": {"cell": {"a": 4.179, "c": 20.975}, "sites": [["Li", "6c", 0, 0, 0.1374], ["Mg", "3a", 0, 0, 0], ["Pt", "6c", 0, 0, 0.2661], ["Si", "6c", 0, 0, 0.4065]], "relaxed_in": "r²SCAN", "starting_structure": "a calculated one from the Alexandria database"}, "values": {"plasma_frequency_eV": 6.33, "rms_fermi_velocity_1e5_m_per_s": 9.61, "resistivity_times_mean_free_path_1e-16_ohm_m2": 12.5, "lowest_plasma_frequency_eV": 2.0, "highest_plasma_frequency_eV": 7.62, "resistivity_times_mean_free_path_along_best_axis_1e-16_ohm_m2": 8.73, "resistivity_times_mean_free_path_along_worst_axis_1e-16_ohm_m2": 91.2}, "ground_state": {"method": "r²SCAN", "program": "dft", "energy_above_hull_meV_per_atom": 11, "magnetic_order": "none"}, "notes_on_the_results": {"notes": ["The plasma frequency is 7.62 eV in the ab plane and 2.00 along c, with a root mean square of 6.33. On their own k-mesh, these sums have 0.25 states per eV and atom at the Fermi level.", "The resistivity times λ is 8.73 × 10⁻¹⁶ Ω m² in the ab plane and 91.2 along c, with a harmonic mean of 12.5."]}, "run_times": {"this_property": ["r²SCAN single point with band energies, 2 runs (7 atoms, 500 k-points): 14 s (bands at 98 k-points) and 16 s (bands at 213 k-points) on 4 vCPUs (Intel Xeon).", "r²SCAN single point with band energies (7 atoms, 500 k-points, bands at 320 k-points): 5 s on 16 vCPUs (Intel Xeon).", "BoltzTraP2, band interpolation and Boltzmann transport, 2 runs (7 atoms, 4 bands): 13 s (213 irreducible k-points) and 16 s (98 irreducible k-points) on 4 vCPUs (Intel Xeon).", "Together these used 5.3 vCPU-minutes."]}}